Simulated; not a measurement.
{"formula": "TbBi2O4Br", "space_group": "P4/mmm", "property": "point defect", "of": {"defect": "O on Br's site"}, "method": {"name": "HSE06 supercell at one k-point, with the atoms held where r²SCAN left them after a search in PBEsol, and corrected for its size", "program": "VASP 6.6.1, with our DFT code for the band gap and the permittivities, and pydefect 0.10.1 for the correction"}, "notes": ["Charges from +1 to −1 were calculated, in a supercell of 64 atoms whose images lie 11.0 Å apart. There, at one mean-value k-point, away from Γ, VASP relaxed eleven defect structures with PBEsol, and then, with r²SCAN, the best at each charge that the defect held. A relaxation stops, often at its first step in the second functional, once it is predicted to gain under 4 meV more in the first or 8 meV in the second, and that gain is counted. One that runs out of steps may have up to 50 meV left. The size correction (after Kumagai and Oba) uses a static permittivity of 16 to 28 by axis.", "A real Tb ion may take a hole itself, and turn tetravalent, so a state or level that has holes on other atoms may not be real.", "The remaining notes are on the crystal's structure and ground state.", "Tb is calculated as trivalent, with its 4f electrons held in the core, so their moment and levels are left out. Its PAW file is pslibrary's, regenerated with an added f projector that was set by agreement with VASP.", "Tb's filled 4f level can really lie above the anions' bands, and narrow the gap greatly.", "The gap in r²SCAN is typically 20 to 30% too narrow, by our tests.", "With spin–orbit coupling a gap in r²SCAN is usually too narrow, so it needn't be nearer the real one than the gap without.", "The ground state's values with spin–orbit coupling are our DFT code's without it, plus the changes that VASP finds in r²SCAN, since our DFT code can't add it with our PAW files that hold 4f electrons in the core."], "caution": "Some of these results are doubtful; see the notes after them.", "structure": {"cell": {"a": 3.886, "c": 9.265}, "sites": [["Tb", "1a", 0, 0, 0], ["Bi", "2h", 0.5, 0.5, 0.2683], ["O", "4i", 0, 0.5, 0.1497], ["Br", "1b", 0, 0, 0.5]], "relaxed_in": "r²SCAN", "starting_structure": "a measured one from the Crystallography Open Database"}, "values": {"host_band_gap_eV": 2.27, "stable_charges": [1, -1], "transition_levels": [{"charges": "+1/-1", "above_valence_band_eV": 0.98, "below_conduction_band_eV": 1.3}]}, "ground_state": {"method": "r²SCAN", "program": "our DFT code", "energy_above_hull_meV_per_atom": 0, "magnetic_order_without_4f_moments": "none"}, "notes_on_the_results": {"notes": ["VASP then ran HSE06 on four of the defect's structures and on the perfect cell, with the atoms held. Those are the states that were stable in r²SCAN or might become so, and the hybrid hasn't tested any other charge. The valence-band top is the perfect cell's highest level, moved by r²SCAN's step from its k-point to the true top, and the gap of 2.3 eV is HSE06's by our DFT code. These values leave out spin–orbit coupling, which narrows the ground state's gap by 0.18 eV. The 4f electrons of Tb are held in the core, so any band edge, level or trapping that they would bring is left out.", "As the Fermi level rises through the gap, the defect's charge goes from +1 to −1. (+1/−1) lies 0.98 eV above the valence-band top and 1.30 eV below the conduction-band bottom. It takes more than one electron at once (negative U), and there the charge 0 lies 0.23 eV higher.", "Counting from the valence-band top, the study from r²SCAN's energies, in the same gap, has (+1/−1) at 0.83 eV.", "At a charge of −1, it has 4 Bi at 2.21 to 3.52 Å, 4 O at 2.71 to 3.56 Å, 3 Br at 3.37 to 4.00 Å and 1 Tb at 3.82 Å, where Br had 8 Bi at 3.49 Å, 8 O at 3.78 Å, 4 Br at 3.89 Å and 2 Tb at 4.63 Å (of which 1 Tb is now 5.64 Å away, 4 Bi are now 3.84 to 4.56 Å away, 4 O are now 4.35 to 4.98 Å away and 1 Br is now 4.67 Å away), and lies 1.2 Å off the site. At a charge of +1, it has 1 Br at 1.83 Å, 4 Bi at 2.87 to 2.94 Å and 2 O at 3.21 to 3.30 Å, where Br had 8 Bi at 3.49 Å, 8 O at 3.78 Å, 4 Br at 3.89 Å and 2 Tb at 4.63 Å (of which 2 Tb are now 5.06 to 5.14 Å away, 4 Bi are now 5.02 to 5.06 Å away, 6 O are now 4.31 to 5.25 Å away and 3 Br are now 4.37 to 6.02 Å away), and lies 2.2 Å off the site.", "At a charge of +1 it has moved so far that it is really an interstitial beside a vacancy. Only the nearest neighbours are listed, so longer bonds may be left out.", "The remaining notes are on the crystal's structure and ground state.", "The ground state's band edges weren't searched for again with spin–orbit coupling, so its gap with that may be too wide."], "on_the_method": {"known_error": "This sort of defect wasn't checked systematically, but donors' levels deeper than 0.1 eV were 0.3 eV from measured ones on average, and anion vacancies' 0.5 eV."}}, "run_times": {"this_property": ["Our DFT code, r²SCAN single point, 2 runs (8 atoms): 11 s (72 k-points) and 13 s (256 k-points) on 4 vCPUs (Intel Xeon).", "Our DFT code, HSE06 single point with band energies (8 atoms, 72 k-points, bands at 2 k-points): 33 s on 16 vCPUs (Intel Xeon).", "Our DFT code, r²SCAN single point with band energies (8 atoms, 128 k-points, bands at 4 k-points): 14 s on 4 vCPUs (Intel Xeon).", "Our DFT code, r²SCAN DFPT Γ-point phonons, permittivity and Born charges with their ground state (8 atoms, 100 k-points, 400-point k-mesh for the field's response in a reduced basis, 1,176-point k-mesh for the sum of the electric susceptibility): 80 s on 16 vCPUs (AMD EPYC).", "pydefect, finite-size charge corrections, 15 runs: 1 to 3 s each on 4 vCPUs (AMD EPYC), summing to 27 s.", "Its runs, timed or not, include those on the perfect crystal, and the semilocal search for the defect's structures."]}}